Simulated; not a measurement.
{"formula": "BaLa2Ge2S8", "space_group": "Cc", "property": "electronic permittivity and Born charges", "method": {"name": "HSE06 perturbation theory, with the ions held, on the structure from r²SCAN+rVV10", "program": "dft", "known_error": "In our tests of HSE06 on 19 crystals without moments, the electronic permittivity was typically 2% from the measured one, and at worst 35% too low."}, "notes": ["The indices and the reflectance, at normal incidence, hold well below the gap and above the vibrations, and the polarisability is by Clausius and Mossotti's relation. A single permittivity is a mean over directions, and the single index and the reflectance follow from the mean electronic permittivity. The principal indices are listed lowest first, and the birefringence is their spread.", "Tensors have x along a and y in the plane of a and b, and a Born tensor is that of the atom at its site's listed position, with a row for each direction of the field. An element's sites are numbered in the structure's order.", "The structure's stability wasn't tested in HSE06.", "The remaining notes are on the crystal's structure and ground state.", "The gap in r²SCAN+rVV10 is typically 20 to 30% too narrow, by our tests."], "caution": "Some of these results are doubtful; see the notes after them.", "values": {"electronic_permittivity": 5.0, "refractive_index": 2.24, "principal_refractive_indices": [2.211, 2.229, 2.27], "birefringence": 0.06, "reflectance_below_the_gap": 0.146, "electronic_polarisability_Å3_per_formula_unit": 45.7, "electronic_permittivity_tensor": [[4.92, 0, -0.09], [0, 4.97, 0], [-0.09, 0, 5.12]], "born_charges_e": [{"site": "Ba", "mean": 2.74, "tensor": [[2.83, 0.13, 0.31], [0.22, 2.66, -0.48], [0.28, -0.38, 2.73]]}, {"site": "La1", "mean": 3.88, "tensor": [[3.38, -0.02, -0.69], [-0.06, 3.89, -0.03], [-0.62, -0.06, 4.38]]}, {"site": "La2", "mean": 3.99, "tensor": [[3.93, -0.22, 0.31], [-0.4, 3.56, 0.57], [0.4, 0.58, 4.48]]}, {"site": "Ge1", "mean": 2.35, "tensor": [[2.3, -0.21, 0.11], [-0.17, 2.44, -0.35], [0.04, -0.25, 2.31]]}, {"site": "Ge2", "mean": 2.38, "tensor": [[2.31, -0.23, -0.37], [-0.27, 2.49, -0.28], [-0.41, -0.21, 2.35]]}, {"site": "S1", "mean": -1.87, "tensor": [[-1.87, 0.02, -0.52], [-0.04, -1.58, -0.35], [-0.45, -0.44, -2.15]]}, {"site": "S2", "mean": -1.97, "tensor": [[-2.25, -0.18, -0.03], [-0.16, -1.71, 0.1], [-0.01, 0.16, -1.95]]}, {"site": "S3", "mean": -1.85, "tensor": [[-1.84, 0.03, -0.09], [0.01, -1.89, 0.24], [-0.06, 0.16, -1.83]]}, {"site": "S4", "mean": -1.83, "tensor": [[-1.66, 0.17, 0.11], [0.16, -1.81, -0.11], [0.08, -0.13, -2.02]]}, {"site": "S5", "mean": -1.98, "tensor": [[-1.88, -0.08, -0.02], [-0.06, -1.84, 0.35], [-0.06, 0.25, -2.2]]}, {"site": "S6", "mean": -1.9, "tensor": [[-1.63, -0.01, 0.54], [0, -1.9, 0.38], [0.5, 0.27, -2.17]]}, {"site": "S7", "mean": -1.98, "tensor": [[-1.71, 0.29, 0.16], [0.27, -2.27, 0.05], [0.14, 0, -1.95]]}, {"site": "S8", "mean": -1.98, "tensor": [[-1.92, 0.04, 0.16], [0.12, -2.04, 0.28], [0.18, 0.32, -1.98]]}]}, "structure": {"cell": {"a": 15.631, "b": 9.332, "c": 10.44, "beta": 118.52}, "sites": [["Ba", "4a", 0, 0.0735, 0], ["La", "4a", 0.1746, 0.4432, 0.4849], ["La", "4a", 0.3308, 0.0963, 0.9884], ["Ge", "4a", 0.0888, 0.2669, 0.7224], ["Ge", "4a", 0.2599, 0.2366, 0.2578], ["S", "4a", 0.0034, 0.4057, 0.7897], ["S", "4a", 0.0091, 0.2712, 0.4793], ["S", "4a", 0.1091, 0.0548, 0.8222], ["S", "4a", 0.1165, 0.3358, 0.1798], ["S", "4a", 0.2393, 0.3506, 0.796], ["S", "4a", 0.2626, 0.0134, 0.19], ["S", "4a", 0.33, 0.2366, 0.5006], ["S", "4a", 0.3367, 0.3661, 0.1636]], "relaxed_in": "r²SCAN+rVV10", "starting_structure": "a guess, made by putting other elements into another crystal's structure, and relaxing or resizing it with learned potentials"}, "ground_state": {"method": "r²SCAN+rVV10", "program": "dft", "energy_above_hull_meV_per_atom": 0, "magnetic_order": "none"}, "notes_on_the_results": {"notes": ["Those differ slightly, which adds to the error of any difference between the runs, and can by itself fail a check.", "The field's k-mesh was a little too coarse. So HSE06's response is corrected by two thirds of the change that r²SCAN shows from that mesh to a converged one, since HSE06's electronic permittivity changed by about that share in our tests. Uncorrected, the mean electronic permittivity is 4.92."]}, "run_times": {"this_property": ["HSE06 single point (26 atoms, 8 k-points): 57 s on 16 vCPUs (Intel Xeon).", "HSE06 DFPT permittivity and Born charges with their ground state (26 atoms, 8 k-points): 17 min on 32 vCPUs (Intel Xeon).", "r²SCAN DFPT permittivity and Born charges with their ground state (26 atoms, 8 k-points): 3.5 min on 16 vCPUs (Intel Xeon).", "r²SCAN DFPT permittivity and Born charges with their ground state (26 atoms, 24 k-points, further k-points of its own for the field's response): 90 s on 16 vCPUs (Intel Xeon).", "Together these used 10 vCPU-hours."]}}